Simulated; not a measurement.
{"formula": "TiVSn", "space_group": "I4/mmm", "property": "magnetic ground state among collinear orders", "method": {"name": "r²SCAN", "program": "dft", "known_error": "On metals of V to Ni other than oxides and halides in our tests, it told rightly whether a magnet has a net moment or is an antiferromagnet in 82 of 96, made strong magnets' net moments 14% too large on average, and gave moments to 13 of 22 that have no magnetic order. Its competing phases and elements may have used any of our builds. Put on one zero, their energies agreed within 0.13 meV per atom in nine of ten, but about one magnetic run in fifty ended in another state."}, "notes": ["The moments are spins alone, and a site's is that within a sphere whose radius is about 0.4 of its atom's shortest bond.", "The values with spin–orbit coupling rest on a further run, with no atom moved and the spins started along c. All the others leave it out.", "Plain r²SCAN's moments in the antiferromagnetic metals that we tested were about right where the measured ones are large, but 1 to 2 μB too high where those are about 2 μB or less. Plain r²SCAN also gives moments, small or large, to many metals that have no magnetic order.", "r²SCAN's large moments on V made several metals' volumes over 5% too large in our tests."], "caution": "Some of these results are doubtful; see the notes after them.", "values": {"magnetic_order": "antiferromagnetic", "kind_of_order_is_decided_in_this_method": true, "net_moment_μB_per_formula_unit": 0.0, "site_moments_μB": {"V": [1.54, -1.54]}, "with_spin_orbit": {"sizes_of_spin_moments_μB": {"V": 1.54}}, "without_it_on_the_same_k_points": {"sizes_of_spin_moments_μB": {"V": 1.54}}, "list_of_orders": [{"order": "spins opposed in all of the V–V pairs at 2.73 Å and all at 7.30 Å", "energy_meV_per_magnetic_atom": -99}, {"order": "the ground state's order (spins opposed in all of the V–V pairs at 2.73 Å and none at 7.30 Å)", "energy_meV_per_magnetic_atom": -98}, {"order": "spins opposed in half of the V–V pairs at 2.73 Å and all at 7.30 Å (0.9 μB on V)", "energy_meV_per_magnetic_atom": -21}, {"order": "no moments", "energy_meV_per_magnetic_atom": 0}]}, "structure": {"cell": {"a": 3.86, "c": 14.596}, "sites": [["Ti", "4e", 0, 0, 0.1694], ["V", "4c", 0, 0.5, 0], ["Sn", "4e", 0, 0, 0.361]], "relaxed_in": "r²SCAN", "starting_structure": "a calculated one from the Alexandria database"}, "ground_state": {"method": "r²SCAN", "program": "dft", "energy_above_hull_meV_per_atom": 110}, "notes_on_the_results": {"notes": ["By their coarse meshes of k-points, the list's energies can be several meV off.", "Spins are opposed in all of the V–V pairs at 2.73 Å and in none at 3.86 Å. The spins form alternating (100) layers, 1.9 Å apart. Only some starts reach its moments, and DFT often gives such a metal moments that the real one lacks, so this one's may not be real.", "This is the lowest state found from 17 collinear starts. The list's distances and energies, per V, are from rougher runs with fewer k-points, on one structure close to the final one. With the two compared states relaxed and with the full k-points, this state lies 75 meV per V below the state without moments. The order that is lowest in the list ends 0.2 meV per V above this one."]}}